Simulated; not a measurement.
{"material": "amorphous Fe₈₁B₁₄Si₅", "nominal_atomic_percent": {"B": 14.0, "Fe": 81.0, "Si": 5.0}, "how_its_cells_were_made": "The learned potential PET-OMat-S 1.0 cooled 4 melts of about 100 atoms (starting temperature 2400 to 2600 K) at 67 to 72 K/ps, with its pressure corrected to DFT's, to 45% of their starting temperature, and then to 300 K in a few ps. VASP, in r²SCAN at one k-point, with collinear spin from a ferromagnetic start, then relaxed each glass's atoms and volume at 0 K. So fast a quench leaves more disorder than a real glass has, and the composition may really crystallise or unmix.", "cell": "Number 2 of 4. One cell's values scatter about the glass's.", "atoms_in_the_cell": {"B": 14, "Fe": 81, "Si": 5}, "structure": {"method": "A learned potential's quench, relaxed in r²SCAN by VASP.", "cubic_cell_side_angstrom": 10.32, "positions_angstrom": {"B": [[1.18, 7.97, 6.78], [8.61, 3.29, 0.04], [9.14, 1.41, 3.31], [6.47, 8.94, 1.45], [6.79, 6.66, 8.39], [7.44, 0.17, 8.97], [10.09, 0.24, 7.26], [4.13, 6.21, 7.11], [5.32, 2.11, 1.47], [7.57, 8.76, 5.75], [10.12, 5.71, 10.12], [0.98, 9.64, 6.36], [5.75, 0.49, 4.37], [4.51, 7.47, 10.1]], "Fe": [[5.23, 3.14, 9.85], [6.62, 7.26, 10.3], [0.92, 5.33, 1.62], [1.66, 0.99, 7.29], [9.47, 7.69, 1.43], [7.82, 0.15, 4.62], [9.64, 1.03, 9.13], [6.71, 0.94, 0.48], [9.07, 1.45, 1.16], [3.43, 2.23, 8.55], [6.97, 3.35, 1.14], [4.45, 2.26, 4.56], [7.12, 4.78, 9.21], [9.47, 6.06, 3.22], [5.43, 6.21, 3.63], [4.12, 0.94, 0.19], [10.1, 0.56, 5.18], [8.07, 0.37, 7.03], [4.92, 7.46, 5.67], [7.49, 2.31, 8.89], [10.2, 6.7, 5.54], [8.79, 7.09, 9.27], [0.02, 9.97, 2.96], [8.03, 9.92, 2.31], [4.93, 3.76, 2.73], [3.07, 6.35, 0.51], [7.5, 6.68, 4.94], [3.91, 4.91, 5.11], [2.91, 8.9, 0.17], [5.44, 9.36, 10.02], [1.21, 8.57, 4.61], [2.74, 7.37, 8.44], [5.02, 7.97, 8.06], [6.13, 5.7, 6.75], [0.95, 9.23, 8.55], [9.33, 3.53, 2.62], [1.66, 5.09, 9.53], [3.95, 0.96, 6.42], [0.3, 3.3, 0.4], [5.6, 0.9, 8.31], [9.42, 8.58, 6.71], [3.98, 9.7, 4.22], [5.52, 5.48, 1.14], [8.95, 4.68, 5.13], [4.52, 7.94, 1.92], [6.31, 8.68, 3.88], [9.73, 2.41, 6.93], [1.74, 1.11, 10.15], [2.12, 0.89, 4.54], [3.45, 1.65, 2.35], [2.43, 3.43, 3.44], [5.03, 3.4, 7.15], [8.31, 2.46, 4.94], [6.23, 4.01, 4.96], [1.21, 3.0, 8.5], [6.33, 1.72, 6.01], [5.27, 0.09, 2.31], [0.36, 9.65, 0.66], [0.38, 2.9, 4.58], [3.02, 8.97, 6.34], [4.79, 5.65, 9.04], [8.21, 9.25, 0.02], [1.56, 7.61, 2.31], [6.82, 1.95, 3.09], [8.46, 5.34, 0.94], [7.28, 8.59, 7.88], [8.99, 8.33, 4.04], [2.45, 2.98, 6.04], [9.44, 4.29, 8.72], [8.5, 6.01, 7.21], [7.3, 7.18, 2.33], [3.31, 5.52, 2.59], [2.91, 3.55, 0.65], [1.34, 5.35, 4.21], [2.44, 9.85, 2.29], [0.45, 6.51, 8.03], [2.32, 6.43, 6.15], [3.0, 4.62, 7.72], [0.94, 1.79, 2.27], [5.74, 9.65, 6.16], [7.31, 4.78, 3.07]], "Si": [[7.58, 3.7, 6.99], [0.65, 4.58, 6.6], [1.0, 7.44, 10.21], [3.42, 10.06, 8.48], [3.2, 7.32, 4.09]]}}, "density": {"method": "The volume that VASP's r²SCAN gave after the learned potential's quench.", "known_error": "Against 31 measured amorphous metals it was 3% high on average, and its root-mean-square error in a change was 9%.", "g_per_cm3": 7.27}}